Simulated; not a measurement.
{"formula": "CaNi2O3(O2)", "space_group": "Pmmn", "property": "lattice thermal conductivity", "of": {"temperature_K": 300}, "method": {"name": "the phonons' Boltzmann equation with three-phonon, four-phonon and isotope scattering but none by spins, and wave-like tunnelling between branches, on forces from r²SCAN+U", "program": "The DFT code, phono3py 4.13 and FourPhonon 1.3, with our own scripts for the force constants", "known_error": "Our test against measurement left out runs that failed such a check."}, "notes": ["The crystal is taken as perfectly ordered, and any mixing of its elements on one kind of site, as in a solid solution, would usually lower the conductivity, and greatly if their masses differ widely.", "An element's sites are numbered in the order in which the structure lists them.", "Wavevectors q are in the reciprocal axes of the conventional cell.", "The remaining notes are on the crystal's structure and ground state.", "In our tests on oxides, the gap in r²SCAN with a U missed measured ones by 0.5 eV on average, and was about as often too wide as too narrow.", "r²SCAN+U can choose the wrong magnetic order, or give one to a crystal that really has none."], "caution": "Some of these results are doubtful; see the notes after them.", "structure": {"origin_choice": 2, "cell": {"a": 3.633, "b": 10.413, "c": 5.433}, "sites": [["Ca", "2a", 0.25, 0.25, 0.0584], ["Ni", "4e", 0.25, 0.6002, 0.5134], ["O", "2b", 0.25, 0.75, 0.6811], ["O", "4e", 0.25, 0.068, 0.3955], ["O", "4e", 0.25, 0.6792, 0.1881]], "relaxed_in": "r²SCAN+U (U = 2.4 eV on Ni)", "starting_structure": "a calculated one from the Alexandria database"}, "values": {"conductivity_W_per_m_K": null}, "ground_state": {"method": "r²SCAN+U", "program": "dft", "energy_above_hull_meV_per_atom": 124, "magnetic_order": "antiferromagnetic"}, "notes_on_the_results": {"notes": ["The conductivity isn't settled, since the mesh of phonons is too coarse for it.", "The solution itself came to 9.62 W/(m K), as a mean over directions. That and the figures below may be far off, and count as no values. The force constants were fitted to the forces in 46 randomly displaced supercells, without the long-range forces of Born charges, which couldn't be calculated.", "By direction, the solution came to 11.7 W/(m K) along a, 12.7 along b and 4.50 along c.", "The forces are those of the antiferromagnetic state that was calculated, at 0 K. Its spins or orbitals then have less symmetry than the crystal, so the fit averages the force constants over their domains, and misses the harmonic forces by 1.8%. Heat that the spins carry is left out, and so is their scattering of phonons. That scattering would lower the lattice's part, above all where the spins are disordered. In our test at 300 K, MnF₂, MnO and MnTe, and NiO and Fe₂O₃ with a U, came out at 0.7 to 1.4 times their measured conductivities, but Cr₂O₃ at 3.4 times.", "The heat capacity is 2.44 MJ/(m³ K). In displacements as large as classical thermal motion's, the cubic forces are 17% of the harmonic ones. The strongest bonds set that figure, which says little of a loosely held atom. Over all the modes, most of which carry little heat, the phonons' widths are on average 1.9% of their frequencies. Four-phonon collisions make 10% of the scattering of those that carry the heat.", "Half of the heat is carried by phonons below 76 cm⁻¹, and nine tenths below 206, in a spectrum that reaches 831 and whose widest gap runs from 702 to 828. Half is carried by free paths of over 44 nm, in modes that hold 0.71% of the heat capacity. Half is carried by phonons that are faster than 3.6 km/s, and half by those that live longer than 11 ps. These medians follow whichever modes still carry the heat, so more scattering can raise them. Those figures are of the mean over directions. In the worst one, half of the heat is carried by modes that hold 0.31% of the heat capacity, and the carriers' velocities have a median component that way of 2.3 km/s, and their lifetimes a median of 12 ps. In the best, those are 0.21%, 3.3 km/s and 24 ps.", "By frequency, in steps of 50 cm⁻¹ from zero, the shares of the heat are 31, 38, 14, 6, 4 and 2%, with 5% above 300. By branch, counted from the lowest at each wavevector, the first 6 carry 12, 25, 20, 11, 7 and 4%, and the other 42 together 20%.", "These are the 8 modes with the largest shares of the heat on this mesh of 385 wavevectors, each with its number of equivalent wavevectors, its frequency, speed and lifetime, and their joint share: branch 2 at q = (0, 1/5, 0), ×2, 25 cm⁻¹, 3.9 km/s, 290 ps, 6.8%; branch 3 at q = (0, 1/5, 0), ×2, 43 cm⁻¹, 6.3 km/s, 94 ps, 5.7%; branch 4 at q = (1/11, 1/5, 0), ×4, 76 cm⁻¹, 7.0 km/s, 20 ps, 3.4%; branch 2 at q = (0, 1/5, 1/7), ×4, 41 cm⁻¹, 4.0 km/s, 57 ps, 3.3%; branch 2 at q = (1/11, 0, 0), ×2, 32 cm⁻¹, 3.7 km/s, 85 ps, 2.6%; branch 3 at q = (1/11, 0, 0), ×2, 66 cm⁻¹, 7.6 km/s, 18 ps, 2.4%; branch 4 at q = (1/11, 1/5, 1/7), ×8, 87 cm⁻¹, 5.9 km/s, 10 ps, 2.3%; branch 1 at q = (0, 1/5, 1/7), ×4, 33 cm⁻¹, 3.3 km/s, 56 ps, 2.3%. The modes nearest Γ also stand for the longer waves that the mesh misses, so their shares, and those of the lowest frequencies, depend on the mesh.", "It would be 12% higher without four-phonon scattering, 1% higher with one isotope of each element, and 1% lower by relaxation times, which treat every collision as resisting the flow. Tunnelling between modes gives 3% of it, or 0.32 W/(m K), which is left out of the shares of the heat above. Our own correction for the longest sound waves, which phono3py's mesh samples poorly, gives 14% of the conductivity. In grains of 100 nm, whose walls scatter every phonon, it is 5.79 W/(m K), or 60% as much. Of the heat in those grains, tunnelling aside, half is carried below 98 cm⁻¹ and nine tenths below 267, and the lowest three branches carry 41%. With the bulk crystal's tunnelling, the conductivity within such a grain is 8.02 W/(m K) along a, 6.55 along b and 2.81 along c. Tunnelling isn't calculated again for the mean values without four-phonon scattering, with one isotope of each element and in grains, but is held at 0.32 W/(m K).", "By the fitted force constants, the lowest optical mode at Γ is 90 cm⁻¹, moving the atoms mostly along c, with 45% of its kinetic energy on Ni, 28% on Ca and 27% on O (14% on O3); and the lowest mode of the waves that double the cell, at q = (0, 1/2, 0), is 36 cm⁻¹, moving the atoms mostly along c, with 48% of its kinetic energy on Ni, 35% on O (14% on O2 and 13% on O3) and 17% on Ca. Under 40 cm⁻¹ the fit can be off by tens of cm⁻¹, and can hide a weak instability.", "A separate calculation of its harmonic spectrum, by frozen waves, found no imaginary mode at its own wavevectors."]}, "run_times": {"this_property": ["Drawing of randomly displaced supercells: 2 s on 4 vCPUs (AMD EPYC).", "r²SCAN+U single point, 48 runs (spin-polarised): from 2.4 min (96 atoms, 18 k-points) to 13 min (160 atoms, 16 k-points) on 16 vCPUs, summing to 5.2 h.", "r²SCAN+U single point, 2 runs (160 atoms, 48 k-points, spin-polarised): 14 to 21 min each on 32 vCPUs (AMD EPYC).", "PBEsol+U single point, 2 runs (32 atoms, 30 k-points, spin-polarised): 24 to 30 s each on 4 vCPUs (AMD EPYC).", "PBEsol+U single point (32 atoms, 240 k-points, spin-polarised): 40 s on 16 vCPUs (AMD EPYC).", "PBEsol+U search for the lowest filling of the orbitals (32 atoms, 9 k-points, spin-polarised, light settings): 2.0 min on 4 vCPUs (AMD EPYC).", "PBEsol+U relaxation (32 atoms, 96 k-points, spin-polarised, 7 steps): 46 s on 16 vCPUs (AMD EPYC).", "PBEsol+U single point with band energies, 3 runs (32 atoms, 240 k-points, spin-polarised): from 59 s (bands at 30 k-points) to 91 s (bands at 171 k-points) on 16 vCPUs (AMD EPYC), summing to 3.6 min.", "phono3py and FourPhonon, phonon Boltzmann transport with three-phonon scattering and randomly sampled four-phonon processes, after a fit of force constants to given forces (16 atoms, 385 three-phonon q-points): 4.1 min on 16 vCPUs (AMD EPYC).", "Together these used 105 vCPU-hours."]}}